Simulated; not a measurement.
{"formula": "BaGaSbO5", "space_group": "C2/c", "property": "Mössbauer parameters", "of": {"nucleus": "121Sb"}, "method": {"name": "r²SCAN", "program": "dft", "known_error": "In our tests its isomer shifts missed 16 measured ones by 0.5 mm/s on average, and its quadrupole couplings missed 83 measured ones of various elements, three of them Sb's, by 10% in the median."}, "notes": ["The parameters are for atoms at rest. Velocities are for the γ ray of 37.13 keV. The coupling is eQVzz, for the ground level's tabulated quadrupole moment Q of −543 mb (Stone, IAEA, INDC(NDS)-0833, 2021).", "The isomer shift is against InSb, from the density at the nucleus by a straight line that is fitted to the measured shifts of 16 sites. In our tests that line put InSb itself at +0.47 mm/s, and not at zero. How well it ranks similar crystals hasn't been tested.", "Spin–orbit coupling is left out, which can move the gradients at and beside Sb. In our tests it moved some heavy elements' by next to nothing, and Bi's in Bi₂Se₃ by over half.", "The remaining notes are on the crystal's structure and ground state.", "The gap in r²SCAN is typically 20 to 30% too narrow, by our tests."], "structure": {"cell": {"a": 7.058, "b": 9.5, "c": 7.449, "beta": 113.94}, "sites": [["Ba", "4e", 0, 0.3373, 0.25], ["Ga", "4e", 0, 0.6938, 0.25], ["Sb", "4a", 0, 0, 0], ["O", "4e", 0, 0.0626, 0.25], ["O", "8f", 0.0929, 0.1941, 0.5986], ["O", "8f", 0.2048, 0.4294, 0.9131]], "relaxed_in": "r²SCAN", "starting_structure": "a calculated one from the Alexandria database"}, "values": {"sites": {"Sb": {"isomer_shift_mm_per_s": 8.52, "quadrupole_coupling_mm_per_s": -2.51, "Vzz_1e21_V_per_m2": 5.73, "asymmetry": 0.3, "Vzz_axis": "at 75° to its shortest bond (to O)"}}}, "ground_state": {"method": "r²SCAN", "program": "dft", "energy_above_hull_meV_per_atom": 37, "magnetic_order": "none"}, "notes_on_the_results": {"notes": ["By Löwdin's projections, Sb's valence shell holds 0.95 s and 1.74 p electrons, of which the p orbital along the axis of Vzz holds 0.58 electrons, and the two across it 0.58 each on average. These counts move charge from anions to cations, so they compare only between sites with like neighbours, and to about 0.03 electron. In our tests an imbalance of under 0.2 electron followed the gradient poorly. In a few test crystals an s electron was worth about −19 mm/s of shift, and a p electron +1."]}, "run_times": {"this_property": ["r²SCAN single point with electric field gradients (16 atoms, 180 k-points): 6 s on 16 vCPUs (AMD EPYC).", "r²SCAN single point (16 atoms, 180 k-points): 11 s on 16 vCPUs (AMD EPYC).", "Together these used 4.5 vCPU-minutes."]}}